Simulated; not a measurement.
{"formula": "K2PO2N", "space_group": "Cmcm", "property": "phonon spectrum", "method": {"name": "harmonic phonons by finite displacements in r²SCAN", "program": "Our DFT code for the forces and phonopy 4.13 for the interpolation, with our own scripts for the force constants and sums", "known_error": "In our tests of r²SCAN, 11 of 136 crystals with a measured structure had an imaginary mode, and in 7 crystals whose lowest mode was at 20i to 73i cm⁻¹, VASP's lay within 9 cm⁻¹ of it."}, "notes": ["The force constants are from frozen waves at 6 distinct wavevectors, on a superlattice that is at least 10 Å across.", "The LO–TO splitting is from Born charges and ε∞ found by perturbation theory in our DFT code with r²SCAN.", "The optical frequencies at Γ are without the shift of the longitudinal modes.", "The zone's boundary is listed only where a wave doubles the cell.", "The dispersion's lines are in the reciprocal axes of the conventional cell, and run from Γ up to the wave that doubles the primitive cell. A point with * is interpolated, which is least sure for the lowest branches, and can make a real mode imaginary. At ζ = 0 the longitudinal modes have their shift for that direction. A mode with * that lies below the lowest calculated one may be the interpolation's own error.", "A negative frequency is an imaginary one.", "Wavevectors q are in the reciprocal axes of the conventional cell.", "The remaining notes are on the crystal's structure and ground state.", "The gap in r²SCAN is typically 20 to 30% too narrow, by our tests."], "caution": "Some of these results are doubtful; see the notes after them.", "structure": {"cell": {"a": 11.223, "b": 6.374, "c": 5.343}, "sites": [["K", "8g", 0.1515, 0.303, 0.25], ["P", "4c", 0, 0.8582, 0.25], ["O", "8g", 0.1129, 0.7168, 0.25], ["N", "4a", 0, 0, 0]], "relaxed_in": "r²SCAN", "starting_structure": "a calculated one from the Alexandria database"}, "values": {"has_imaginary_modes": true, "most_imaginary_frequency_cm-1": -91, "most_imaginary_at": "q = (1/2, 1/2, 0)", "highest_frequency_cm-1": 1314, "optical_frequencies_at_gamma_cm-1": [94, 95, 103, 115, 124, 135, 139, 146, 147, 158, 170, 172, 177, 177, 178, 202, 342, 345, 353, 404, 421, 452, 483, 525, 529, 598, 773, 897, 986, 990, 994, 1103, 1277], "highest_longitudinal_frequency_at_gamma_cm-1": 1314, "frequencies_at_zone_boundary_cm-1": {"q = (1/2, 1/2, 0)": [-91, 65, 73, 84, 87, 110, 116, 125, 132, 141, 145, 156, 163, 164, 171, 171, 183, 183, 212, 345, 348, 351, 405, 421, 451, 485, 532, 557, 593, 772, 928, 992, 999, 1019, 1103, 1299], "q = (1, 0, 0)": [-56, -32, 43, 58, 104, 112, 117, 124, 127, 148, 148, 158, 158, 159, 177, 182, 183, 190, 209, 341, 352, 353, 413, 422, 450, 483, 528, 534, 601, 773, 902, 980, 999, 1060, 1103, 1280], "q = (1, 0, 1/2)": [-28, -28, 111, 111, 125, 125, 134, 134, 142, 142, 149, 149, 166, 166, 180, 180, 187, 187, 339, 339, 358, 358, 378, 378, 505, 505, 525, 525, 676, 676, 937, 937, 1003, 1003, 1256, 1256], "q = (1/2, 1/2, 1/2)": [32, 32, 112, 112, 119, 119, 132, 132, 140, 140, 148, 148, 158, 158, 184, 184, 190, 190, 341, 341, 365, 365, 374, 374, 507, 507, 512, 512, 677, 677, 946, 946, 990, 990, 1256, 1256], "q = (0, 0, 1/2)": [72, 72, 97, 97, 105, 105, 118, 118, 149, 149, 160, 160, 177, 177, 180, 180, 180, 180, 337, 337, 360, 360, 378, 378, 501, 501, 525, 525, 692, 692, 940, 940, 981, 981, 1273, 1273]}, "dispersion_cm-1": {"(ζ, 0, 0)": {"ζ = 0": [0, 0, 0, 94, 95, 103, 115, 124, 135, 139, 147, 155, 158, 170, 172, 177, 178, 202, 234, 342, 345, 353, 404, 421, 452, 483, 529, 536, 598, 773, 897, 986, 994, 1065, 1103, 1277], "ζ = 1/2*": [18, 38, 50, 74, 80, 98, 115, 128, 133, 135, 137, 157, 158, 162, 174, 183, 186, 206, 217, 341, 349, 353, 408, 422, 451, 483, 529, 535, 600, 773, 900, 983, 996, 1062, 1103, 1278], "ζ = 1": [-56, -32, 43, 58, 104, 112, 117, 124, 127, 148, 148, 158, 158, 159, 177, 182, 183, 190, 209, 341, 352, 353, 413, 422, 450, 483, 528, 534, 601, 773, 902, 980, 999, 1060, 1103, 1280]}, "(0, ζ, 0)": {"ζ = 0": [0, 0, 0, 94, 95, 103, 115, 124, 135, 141, 146, 147, 158, 170, 172, 177, 177, 202, 232, 342, 345, 353, 404, 421, 452, 483, 525, 559, 598, 773, 961, 986, 990, 994, 1103, 1314], "ζ = 1/2*": [-93, 48, 70, 77, 91, 122, 123, 129, 143, 145, 149, 151, 155, 159, 164, 171, 176, 189, 211, 345, 348, 351, 406, 421, 449, 485, 532, 556, 594, 772, 935, 982, 1004, 1019, 1103, 1300], "ζ = 7/12*": [-95, 52, 73, 80, 90, 113, 125, 137, 138, 147, 147, 153, 155, 161, 168, 169, 180, 184, 212, 344, 349, 349, 408, 421, 448, 485, 534, 553, 593, 772, 929, 982, 1003, 1026, 1103, 1296], "ζ = 1": [-56, -32, 43, 58, 104, 112, 117, 124, 127, 148, 148, 158, 158, 159, 177, 182, 183, 190, 209, 341, 352, 353, 413, 422, 450, 483, 528, 534, 601, 773, 902, 980, 999, 1060, 1103, 1280]}, "(0, 0, ζ)": {"ζ = 0": [0, 0, 0, 94, 95, 103, 116, 124, 135, 139, 146, 147, 158, 170, 172, 177, 177, 178, 226, 342, 345, 353, 404, 421, 452, 525, 529, 597, 598, 773, 897, 986, 990, 994, 1247, 1277], "ζ = 1/4*": [48, 58, 78, 80, 106, 109, 127, 134, 135, 147, 157, 158, 163, 163, 165, 181, 187, 197, 246, 344, 348, 354, 403, 403, 474, 519, 519, 560, 637, 748, 911, 975, 983, 986, 1259, 1276], "ζ = 1/2": [72, 72, 97, 97, 105, 105, 118, 118, 149, 149, 160, 160, 177, 177, 180, 180, 180, 180, 337, 337, 360, 360, 378, 378, 501, 501, 525, 525, 692, 692, 940, 940, 981, 981, 1273, 1273]}}, "density_of_states": {"bin_width_cm-1": 100, "percent_of_modes": [8, 39, 2, 11, 6, 9, 2, 2, 0, 9, 2, 1, 4, 0], "percent_imaginary": 2.1}, "mean_frequency_cm-1": null, "zero_point_energy_meV_per_atom": null, "vibrational_entropy_J_per_K_mol_atoms": null, "isochoric_heat_capacity_J_per_K_mol_atoms": null}, "ground_state": {"method": "r²SCAN", "program": "our DFT code", "energy_above_hull_meV_per_atom": 19, "magnetic_order": "none"}, "notes_on_the_results": {"notes": ["There are imaginary modes at 3 of the 6 wavevectors that were calculated. The lowest calculated mode is 91i cm⁻¹ at q = (1/2, 1/2, 0). It has 44% of its kinetic energy on O, 27% on N and 25% on K. N moves furthest. So the crystal would distort at 0 K, unless zero-point motion prevents it. Heat can make such a structure stable, which harmonic phonons can't show.", "The sums over the modes don't count as values, since they need every mode to be real. With every imaginary mode, which is 2.1% of all, taken as a real one of the same size, the sums over the zone give a mean frequency of 397 cm⁻¹, a zero-point energy of 73.7 meV per atom, and at 298 K an entropy of 23.0 and a heat capacity of 18.3 J/(K·mol of atoms). The lowest gap in the spectrum runs from 422 to 448 cm⁻¹."]}, "run_times": {"this_property": ["Our DFT code, r²SCAN single point, 55 runs: from 14 s (12 atoms, 64 k-points) to 44 s (24 atoms, 32 k-points) on 4 vCPUs (Intel Xeon), summing to 29 min.", "Our DFT code, r²SCAN DFPT permittivity and Born charges with their ground state (12 atoms, 48 k-points, further k-points of its own for the field's response): 14 s on 16 vCPUs (Intel Xeon).", "phonopy, phonon spectrum and thermal properties from given force constants (12 atoms): 4 s on 4 vCPUs (AMD EPYC).", "phonopy, phonon density of states from given force constants (12 atoms): 2 s on 4 vCPUs (AMD EPYC).", "phonopy, phonon dispersion from given force constants (12 atoms): 1 s on 4 vCPUs (AMD EPYC).", "Together these used 2.0 vCPU-hours."]}}